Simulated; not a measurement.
{"formula": "La4GeBi2Se", "space_group": "P2/m", "property": "plasma frequency and Fermi velocity", "method": {"name": "r²SCAN+rVV10", "program": "The DFT code and BoltzTraP2 26.3.1", "known_error": "In our tests on 28 metals, its plasma frequencies missed the measured ones by 13% in the median and were mostly too high, most of all in the magnets Fe and FeSn, at 1.7 and 2.6 times the measured."}, "notes": ["BoltzTraP2 interpolated the bands from 1640 irreducible k-points. The sums over the Fermi surface are at 300 K, without spin–orbit coupling. The plasma frequency is Drude's, unscreened. All electrons are taken to have one mean free path λ, which isn't calculated. Correlations that make electrons heavier are left out."], "caution": "Some of these results are doubtful; see the notes after them.", "values": {"plasma_frequency_eV": 1.43, "rms_fermi_velocity_1e5_m_per_s": 4.76, "resistivity_times_mean_free_path_1e-16_ohm_m2": 120, "lowest_plasma_frequency_eV": 1.36, "highest_plasma_frequency_eV": 1.52, "resistivity_times_mean_free_path_along_best_axis_1e-16_ohm_m2": 109, "resistivity_times_mean_free_path_along_worst_axis_1e-16_ohm_m2": 133}, "structure": {"cell": {"a": 7.816, "b": 4.524, "c": 7.871, "beta": 109.31}, "sites": [["La", "2m", 0.2477, 0, 0.7649], ["La", "2n", 0.2401, 0.5, 0.2324], ["Ge", "1a", 0, 0, 0], ["Bi", "1f", 0, 0.5, 0.5], ["Bi", "1g", 0.5, 0, 0.5], ["Se", "1e", 0.5, 0.5, 0]], "relaxed_in": "r²SCAN+rVV10", "starting_structure": "a calculated one from the Alexandria database"}, "ground_state": {"method": "r²SCAN+rVV10", "program": "dft", "energy_above_hull_meV_per_atom": 29, "magnetic_order": "none"}, "notes_on_the_results": {"notes": ["The plasma frequency is 1.52 eV at 3° from [10−1], 1.41 along b and 1.36 at 3° from [101], with a root mean square of 1.43. On their own k-mesh, these sums have 0.11 states per eV and atom at the Fermi level.", "The resistivity times λ is 109 × 10⁻¹⁶ Ω m² along [10−1], 121 along b and 133 along [101], with a harmonic mean of 120.", "In this method it has few carriers, whose number rests on a slight overlap of the bands, so these figures are only rough."]}, "run_times": {"this_property": ["r²SCAN+rVV10 single point with band energies, 7 runs (8 atoms, 168 k-points): from 12 s (bands at 78 k-points) to 61 s (bands at 1,640 k-points) on 16 vCPUs (AMD EPYC), summing to 3.2 min.", "BoltzTraP2, band interpolation and Boltzmann transport, 4 runs (8 atoms, 5 bands): from 2 s (241 irreducible k-points) to 10 s (1,640 irreducible k-points) on 4 vCPUs (AMD EPYC), summing to 19 s.", "Together these used 53 vCPU-minutes."]}}